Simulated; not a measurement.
{"formula": "Mo3Pt", "space_group": "Pm-3n", "property": "core-level shift in X-ray photoemission", "of": {"line": "Pt 4f", "reference": "platinum, in space group 225"}, "method": {"name": "r²SCAN without spin–orbit coupling, with a core electron lifted to the Fermi level on one atom in a supercell of 32 atoms, and the valence electrons relaxed (ΔSCF). Our own script subtracts the reference crystal's result", "program": "VASP 6.6.1", "known_error": "In our tests on 43 lines of metals it missed the measured shifts by 0.3 eV on average, and Pd's and Pt's in intermetallics were about 0.6 too high."}, "notes": ["A positive shift is a higher binding energy than the reference's. The initial-state part is from the level's depth in the ground state, and the screening part is positive where the hole is screened less well than in the reference. Satellites, vibrations and surfaces are left out.", "The level's depth is from the crystal's own cell, and the screening part from two runs of the supercell with the same settings, with the hole and without. There the hole's atom is a species of its own, and the others may have softer PAW files.", "The reference was calculated at its measured structure."], "caution": "The crystal's structure or ground state is in some doubt; see the notes after the results.", "values": {"binding_energy_from_the_fermi_level_eV": 72.08, "binding_energy_shift_eV": 1.01, "initial_state_part_eV": 0.66, "screening_part_eV": 0.35, "counted_from": "the Fermi level", "reference_counted_from": "the Fermi level"}, "structure": {"cell": {"a": 4.985}, "sites": [["Mo", "6c", 0.25, 0, 0.5], ["Pt", "2a", 0, 0, 0]], "relaxed_in": "r²SCAN", "starting_structure": "a calculated one from the Materials Project"}, "ground_state": {"method": "r²SCAN", "program": "our DFT code", "energy_above_hull_meV_per_atom": 70, "magnetic_order": "none"}, "notes_on_the_results": {"notes": ["The remaining notes are on the crystal's structure and ground state.", "Learned potentials relaxed some other structures of this formula and put them higher, and DFT didn't calculate them, so one may still be lower."]}, "run_times": {"this_property": ["VASP, r²SCAN ground state with its core levels, 2 runs: 17 s (1 atom, 24×24×24 k-mesh) and 58 s (8 atoms, 686 k-points) on 16 vCPUs (AMD EPYC).", "VASP, r²SCAN ΔSCF core-level binding energy from a ground state and a core-hole run, 2 runs (4×4×4 k-mesh): 4.8 min (27 atoms) and 20 min (32 atoms) on 16 vCPUs (AMD EPYC).", "Together these used 7.0 vCPU-hours.", "Its runs, timed or not, include those on its reference."]}}